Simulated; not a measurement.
{"case": "H as an interstitial at the interface of In₀.₂₅Ga₀.₇₅As on GaAs(001)", "method": "The results below are calculated by density functional theory, and not measured. Each follows the name of its functional. The learned potential PET-MAD relaxed 126 starting structures. From its lowest, the roomiest holes and displacements of the best, r²SCAN in our DFT code (PAW, 500 eV, Gaussian smearing of 0.1 eV) relaxed 29 to 0.02 eV/Å on a shifted 3×3 k-mesh, and gave the listed sites' values on 7×7. The cell keeps the clean superlattice's size. HSE06, also in our DFT code, ran on the whole cell at r²SCAN's structures. Its value is its difference from r²SCAN on 2×2, added to r²SCAN's. Taking that on 2×2 with another shift instead moves the energies and shifts that are given by up to 0.05 eV. Band edges are the bulk crystal's in the same functional, placed in the cell by the potential at its atoms. A site has spin only where a moment is given, but HSE06 also allows it on the others that have no wide gap. Nothing has spin–orbit coupling.", "check_against_measurements": "Eight partition energies, of B, P and As between Si or Ge and SiGe and of Be and Zn at junctions on GaAs and InP, were compared with values worked out from measured concentrations, after scaling to the measured alloy where that differed. r²SCAN had the preferred side right in all eight and missed them by 0.05 eV (root mean square), and HSE06 by 0.07 eV, against 0.12 eV for guessing no preference. Arsenic was tested only against Ge, and the values on Si are means over two ordered alloys, of which that with 25% Ge gave P no preference. No measurement tested the segregation energies to the interface itself, the shifts, the offsets, any interstitial, any other dopant or host, or any other sort of junction.", "numerical_checks": "In 13 cases at such junctions, r²SCAN single points in VASP came within 0.02 eV of our DFT code's for one segregation energy each and any shift, and a finer k-mesh moved those by up to 0.02 eV. A longer search found no lower site for that energy. In eight more, with Li, Na, Cu, Br, Tl, Pb, Sc and Cd, r²SCAN in VASP came within 0.03 eV.", "limits": "This is one ordered interface at 0 K, with one dopant atom in each cell. It has no steps, dislocations, vacancies, clusters or second phases, which can dominate a real sample, and nothing tests whether so much of the dopant would dissolve.", "interface": "Calculated figures here are r²SCAN's, unless another method is named. The cell is a coherent (001) superlattice of 28 Å of GaAs and 29 Å of In₀.₂₅Ga₀.₇₅As, in the zinc-blende structure, at r²SCAN's lattice constant of GaAs (a = 5.667 Å). The In₀.₂₅Ga₀.₇₅As is compressed by 2.0% in the plane. The In₀.₂₅Ga₀.₇₅As is an ordered stand-in for the random alloy, in which every As has one In and three Ga neighbours. Its cation planes are alternately half In and pure Ga, and the boundary is taken at the plane of Ga before the first with In. The atoms and the period were relaxed in r²SCAN from the ideal lattice's sites. No intermixed or stepped interface was tried, and there are no dislocations.", "definitions": "The segregation energy is that of the cell with H on the lowest site found at the interface, less that with it on the lowest found in one side's interior, both as an interstitial. It is negative where the dopant prefers the interface, which reaches from about 3.5 Å under the boundary to 3.7 Å over it. The boundary is the height at which GaAs, below, meets In₀.₂₅Ga₀.₇₅As. The energies in sites count from that lowest site at the interface. Every cell is neutral and has one dopant, so in an interior too the dopants form a sheet. Its carriers can pass to the other side, 1 to 2 nm away, so that reference isn't a bulk crystal's at a set Fermi level. The shift is the rise that the dopant gives to the bands of In₀.₂₅Ga₀.₇₅As against those of GaAs, from the electrostatic potential at each side's deep atoms, followed along its slope to the boundary. Only one of the cell's two interfaces is doped. An offset is the edge of In₀.₂₅Ga₀.₇₅As less that of GaAs. It wasn't tried in place of As, Ga or In, where it may lie lower.", "warnings": ["There is no value at a lower density, so how far the results are from a lone dopant's is untested."], "dopant_density_in_1e14_per_cm2": 1.56, "segregation_energy_eV": {"from the interior of GaAs": {"r2SCAN": -0.12, "HSE06": -0.1}, "from the interior of In₀.₂₅Ga₀.₇₅As": {"r2SCAN": 0.06, "HSE06": 0.06}}, "band_offset_shift_eV": {"r2SCAN": -0.02, "HSE06": -0.03}, "lowest_site_at_the_interface": {"relaxed_in": "r2SCAN", "place": "the interface", "sort": "as an interstitial", "height_over_the_boundary_A": 2.4, "neighbours": "1 Ga at 1.65 Å and 1 As at 1.75 Å", "moment_muB": {"r2SCAN": 1.0}}, "partition_energy_eV": {"inside In₀.₂₅Ga₀.₇₅As less inside GaAs": {"r2SCAN": -0.17, "HSE06": -0.16}}, "band_offsets_eV": {"r2SCAN": {"clean": {"valence": 0.11, "conduction": -0.23}, "doped": {"valence": 0.09, "conduction": -0.25}}, "HSE06": {"clean": {"valence": 0.12, "conduction": -0.24}, "doped": {"valence": 0.09, "conduction": -0.27}}}, "sites": [{"relaxed_in": "r2SCAN", "place": "the interior of GaAs", "sort": "as an interstitial", "height_over_the_boundary_A": -14.9, "neighbours": "1 Ga at 1.67 Å and 1 As at 1.69 Å", "counts_as_the_interface": false, "energy_eV": {"r2SCAN": 0.12, "HSE06": 0.1}}, {"relaxed_in": "r2SCAN", "place": "the interior of GaAs", "sort": "as an interstitial", "height_over_the_boundary_A": -14.5, "neighbours": "1 As at 1.62 Å", "moment_muB": {"r2SCAN": 1.0}, "counts_as_the_interface": false, "energy_eV": {"r2SCAN": 0.16}}, {"relaxed_in": "r2SCAN", "place": "the interface", "sort": "as an interstitial", "height_over_the_boundary_A": -3.6, "neighbours": "1 Ga at 1.67 Å and 1 As at 1.68 Å", "counts_as_the_interface": true, "energy_eV": {"r2SCAN": 0.08}, "band_offset_shift_eV": {"r2SCAN": null}}, {"relaxed_in": "r2SCAN", "place": "the interface", "sort": "as an interstitial", "height_over_the_boundary_A": -2.0, "neighbours": "1 Ga at 1.66 Å and 1 As at 1.70 Å", "counts_as_the_interface": true, "energy_eV": {"r2SCAN": 0.04, "HSE06": 0.03}, "band_offset_shift_eV": {"r2SCAN": null, "HSE06": null}}, {"relaxed_in": "r2SCAN", "place": "the interface", "sort": "as an interstitial", "height_over_the_boundary_A": 0.8, "neighbours": "1 Ga at 1.67 Å and 1 As at 1.69 Å", "counts_as_the_interface": true, "energy_eV": {"r2SCAN": 0.08}, "band_offset_shift_eV": {"r2SCAN": null}}, {"relaxed_in": "r2SCAN", "place": "the interface", "sort": "as an interstitial", "height_over_the_boundary_A": 2.4, "neighbours": "1 Ga at 1.65 Å and 1 As at 1.75 Å", "moment_muB": {"r2SCAN": 1.0}, "counts_as_the_interface": true, "energy_eV": {"r2SCAN": 0.0, "HSE06": 0.0}, "band_offset_shift_eV": {"r2SCAN": -0.02, "HSE06": -0.03}}, {"relaxed_in": "r2SCAN", "place": "the interior of In₀.₂₅Ga₀.₇₅As", "sort": "as an interstitial", "height_over_the_boundary_A": 13.9, "neighbours": "1 As at 1.68 Å and 1 Ga at 1.70 Å", "counts_as_the_interface": false, "energy_eV": {"r2SCAN": -0.05}}, {"relaxed_in": "r2SCAN", "place": "the interior of In₀.₂₅Ga₀.₇₅As", "sort": "as an interstitial", "height_over_the_boundary_A": 15.3, "neighbours": "1 Ga at 1.66 Å and 1 As at 1.74 Å", "moment_muB": {"r2SCAN": 0.9}, "counts_as_the_interface": false, "energy_eV": {"r2SCAN": -0.06, "HSE06": -0.06}}], "change_in_an_electrons_potential_energy": {"about": "In r²SCAN, with the dopant on that lowest site: the median over the other atoms in slices of 4 Å, against the deep atoms of GaAs.", "height_over_the_boundary_A": [-26, -22, -18, -14, -10, -6, -2, 1, 6, 10, 14, 18, 22, 26, 29], "eV": [0.0, 0.0, 0.0, 0.0, 0.0, 0.0, -0.02, -0.06, -0.03, -0.01, -0.01, 0.0, 0.0, 0.0, 0.0]}, "why_null": ["For a shift in sites: the doped cell has a partly filled band or bent bands, so that the shift depends on where it's read."], "structures": {"about": "Cartesian positions in Å, both relaxed in r²SCAN. The doped one has the lowest site at the interface, and began from PET-MAD's relaxed structure. Atoms count from 1.", "cell": [[8.0147, 0.0, 0.0], [0.0, 8.0147, 0.0], [0.0, 0.0, 57.7388]], "boundary_z": 27.62, "clean": ["As 4.007 2.028 0.699", "As -0.001 6.035 0.699", "As 4.007 5.987 0.699", "As -0.001 1.980 0.699", "Ga -0.001 0.000 2.137", "Ga 4.007 4.008 2.137", "Ga 4.007 0.000 2.095", "Ga -0.001 4.007 2.095", "As 2.012 0.000 3.533", "As 6.020 4.007 3.533", "As 6.001 0.000 3.533", "As 1.994 4.007 3.533", "Ga 2.003 2.004 4.950", "Ga 6.010 6.011 4.950", "Ga 2.003 6.011 4.950", "Ga 6.011 2.004 4.950", "As 4.007 2.006 6.367", "As 0.000 6.014 6.367", "As 4.007 6.008 6.367", "As 0.000 2.001 6.367", "Ga 0.000 0.000 7.786", "Ga 4.007 4.007 7.786", "Ga 4.007 0.000 7.781", "Ga -0.001 4.007 7.781", "As 2.004 0.000 9.200", "As 6.011 4.007 9.201", "As 6.010 0.000 9.201", "As 2.002 4.007 9.201", "Ga 2.003 2.003 10.618", "Ga 6.010 6.011 10.617", "Ga 2.003 6.011 10.617", "Ga 6.011 2.004 10.618", "As 4.007 2.003 12.034", "As 0.000 6.011 12.034", "As 4.007 6.010 12.034", "As 0.000 2.003 12.034", "Ga 0.000 0.000 13.451", "Ga 4.007 4.007 13.451", "Ga 4.007 -0.001 13.451", "Ga 0.000 4.007 13.451", "As 2.003 -0.001 14.868", "As 6.010 4.007 14.868", "As 6.011 0.000 14.868", "As 2.004 4.007 14.868", "Ga 2.003 2.003 16.285", "Ga 6.011 6.011 16.285", "Ga 2.003 6.010 16.285", "Ga 6.011 2.003 16.285", "As 4.007 2.002 17.702", "As 0.000 6.009 17.702", "As 4.007 6.011 17.702", "As 0.000 2.004 17.702", "Ga 0.000 -0.001 19.116", "Ga 4.007 4.007 19.117", "Ga 4.007 -0.001 19.121", "Ga 0.000 4.006 19.121", "As 2.001 -0.001 20.536", "As 6.008 4.007 20.536", "As 6.013 -0.001 20.536", "As 2.006 4.006 20.536", "Ga 2.003 2.003 21.953", "Ga 6.011 6.010 21.953", "Ga 2.003 6.010 21.952", "Ga 6.010 2.003 21.953", "As 4.007 1.994 23.369", "As -0.001 6.001 23.369", "As 4.007 6.020 23.369", "As -0.001 2.012 23.369", "Ga -0.001 -0.001 24.765", "Ga 4.007 4.007 24.765", "Ga 4.006 0.000 24.808", "Ga -0.001 4.007 24.808", "As 1.979 0.000 26.203", "As 5.986 4.007 26.203", "As 6.034 -0.001 26.203", "As 2.027 4.007 26.203", "Ga 2.003 2.003 27.622", "Ga 6.010 6.011 27.622", "Ga 2.002 6.011 27.622", "Ga 6.010 2.003 27.622", "As 4.006 1.900 29.031", "As -0.001 5.907 29.031", "As 4.006 6.116 29.031", "As -0.001 2.108 29.031", "In -0.002 0.000 30.529", "In 4.005 4.008 30.529", "Ga 4.006 0.001 30.583", "Ga -0.002 4.008 30.583", "As 2.067 0.001 32.084", "As 6.074 4.008 32.084", "As 5.945 0.001 32.084", "As 1.937 4.008 32.084", "Ga 2.002 2.005 33.498", "Ga 6.009 6.012 33.498", "Ga 2.002 6.012 33.497", "Ga 6.009 2.004 33.498", "As 4.006 1.923 34.911", "As -0.002 5.930 34.911", "As 4.005 6.093 34.911", "As -0.002 2.086 34.911", "In -0.001 0.001 36.434", "In 4.006 4.009 36.435", "Ga 4.006 0.001 36.441", "Ga -0.002 4.008 36.442", "As 2.079 0.001 37.966", "As 6.086 4.008 37.966", "As 5.934 0.001 37.965", "As 1.926 4.008 37.966", "Ga 2.003 2.005 39.379", "Ga 6.010 6.012 39.380", "Ga 2.002 6.012 39.379", "Ga 6.010 2.004 39.379", "As 4.006 1.927 40.793", "As -0.001 5.934 40.793", "As 4.006 6.090 40.793", "As -0.001 2.083 40.793", "In 0.000 0.001 42.320", "In 4.008 4.008 42.320", "Ga 4.007 0.001 42.320", "Ga 0.000 4.008 42.320", "As 2.081 0.001 43.848", "As 6.089 4.008 43.848", "As 5.933 0.001 43.847", "As 1.925 4.008 43.847", "Ga 2.003 2.005 45.261", "Ga 6.011 6.012 45.262", "Ga 2.003 6.012 45.261", "Ga 6.010 2.004 45.261", "As 4.007 1.928 46.675", "As 0.000 5.936 46.675", "As 4.007 6.088 46.675", "As 0.000 2.080 46.675", "In 0.000 0.001 48.206", "In 4.008 4.008 48.207", "Ga 4.007 0.001 48.199", "Ga 0.000 4.008 48.199", "As 2.085 0.001 49.730", "As 6.093 4.008 49.730", "As 5.930 0.000 49.729", "As 1.923 4.008 49.730", "Ga 2.004 2.004 51.143", "Ga 6.011 6.012 51.143", "Ga 2.004 6.011 51.143", "Ga 6.011 2.004 51.143", "As 4.007 1.939 52.557", "As 0.000 5.947 52.557", "As 4.007 6.076 52.557", "As 0.000 2.068 52.557", "In 0.000 0.000 54.111", "In 4.007 4.007 54.112", "Ga 4.007 0.000 54.058", "Ga 0.000 4.007 54.058", "As 2.108 0.000 55.610", "As 6.115 4.007 55.610", "As 5.906 0.000 55.609", "As 1.899 4.008 55.610", "Ga 2.003 2.004 57.019", "Ga 6.011 6.011 57.019", "Ga 2.003 6.011 57.019", "Ga 6.010 2.004 57.019"], "doped": ["As 3.987 1.972 0.634", "As -0.020 5.979 0.634", "As 3.987 5.931 0.633", "As -0.020 1.923 0.633", "Ga -0.020 -0.058 2.069", "Ga 3.987 3.949 2.069", "Ga 3.987 -0.059 2.025", "Ga -0.020 3.948 2.025", "As 1.993 -0.067 3.460", "As 6.001 3.940 3.460", "As 5.981 -0.067 3.460", "As 1.974 3.940 3.460", "Ga 1.984 1.934 4.873", "Ga 5.991 5.941 4.873", "Ga 1.983 5.941 4.873", "Ga 5.991 1.934 4.873", "As 3.987 1.928 6.286", "As -0.020 5.936 6.286", "As 3.987 5.930 6.286", "As -0.020 1.923 6.287", "Ga -0.020 -0.081 7.702", "Ga 3.987 3.927 7.702", "Ga 3.987 -0.081 7.696", "Ga -0.020 3.927 7.697", "As 1.985 -0.090 9.112", "As 5.992 3.918 9.113", "As 5.990 -0.090 9.112", "As 1.983 3.918 9.113", "Ga 1.984 1.911 10.525", "Ga 5.991 5.919 10.526", "Ga 1.984 5.919 10.526", "Ga 5.990 1.912 10.525", "As 3.987 1.903 11.939", "As -0.020 5.911 11.939", "As 3.987 5.911 11.940", "As -0.020 1.902 11.936", "Ga -0.020 -0.102 13.351", "Ga 3.988 3.904 13.352", "Ga 3.988 -0.102 13.354", "Ga -0.020 3.903 13.349", "As 1.983 -0.110 14.766", "As 5.993 3.894 14.763", "As 5.992 -0.110 14.766", "As 1.982 3.894 14.763", "Ga 1.983 1.891 16.181", "Ga 5.994 5.896 16.174", "Ga 1.981 5.896 16.174", "Ga 5.992 1.891 16.181", "As 3.988 1.881 17.593", "As -0.020 5.888 17.592", "As 3.988 5.885 17.580", "As -0.020 1.885 17.598", "Ga -0.020 -0.125 19.005", "Ga 3.988 3.887 19.001", "Ga 3.988 -0.135 18.995", "Ga -0.020 3.887 19.014", "As 1.989 -0.141 20.412", "As 5.984 3.881 20.422", "As 5.986 -0.141 20.412", "As 1.991 3.881 20.422", "Ga 2.000 1.862 21.815", "Ga 5.990 5.880 21.845", "Ga 1.985 5.880 21.845", "Ga 5.975 1.862 21.815", "As 3.987 1.865 23.253", "As -0.020 5.853 23.259", "As 3.987 5.892 23.269", "As -0.020 1.838 23.191", "Ga -0.020 -0.131 24.636", "Ga 3.987 3.874 24.660", "Ga 3.987 -0.123 24.703", "Ga -0.020 3.802 24.627", "As 1.949 -0.111 26.090", "As 6.004 3.828 26.052", "As 6.026 -0.111 26.090", "As 1.970 3.828 26.053", "Ga 1.982 1.874 27.555", "Ga 6.069 5.852 27.421", "Ga 1.905 5.852 27.421", "Ga 5.992 1.874 27.555", "As 3.987 1.680 28.973", "As -0.020 5.853 28.950", "As 3.987 5.620 28.604", "As -0.020 2.060 28.967", "In -0.020 -0.038 30.466", "In 3.987 3.807 30.447", "Ga 3.987 0.094 30.854", "Ga -0.020 3.975 30.527", "As 1.959 0.083 32.153", "As 6.045 4.045 32.024", "As 6.016 0.083 32.154", "As 1.929 4.045 32.024", "Ga 1.941 2.098 33.524", "Ga 5.994 6.042 33.479", "Ga 1.980 6.042 33.479", "Ga 6.033 2.098 33.524", "As 3.987 1.960 34.882", "As -0.020 5.940 34.898", "As 3.987 6.115 34.886", "As -0.020 2.173 34.968", "In -0.020 0.027 36.403", "In 3.987 4.034 36.418", "Ga 3.987 0.032 36.413", "Ga -0.020 4.071 36.489", "As 2.059 0.026 37.938", "As 6.050 4.045 37.971", "As 5.915 0.026 37.938", "As 1.924 4.045 37.971", "Ga 1.985 2.025 39.359", "Ga 5.983 6.048 39.371", "Ga 1.991 6.048 39.371", "Ga 5.989 2.025 39.359", "As 3.987 1.939 40.773", "As -0.020 5.955 40.771", "As 3.987 6.118 40.786", "As -0.020 2.097 40.768", "In -0.020 0.018 42.298", "In 3.987 4.023 42.293", "Ga 3.987 0.021 42.309", "Ga -0.020 4.023 42.292", "As 2.059 0.007 43.825", "As 6.069 4.012 43.817", "As 5.915 0.007 43.825", "As 1.905 4.012 43.817", "Ga 1.983 2.009 45.232", "Ga 5.992 6.012 45.230", "Ga 1.982 6.012 45.230", "Ga 5.991 2.009 45.232", "As 3.987 1.923 46.641", "As -0.020 5.928 46.641", "As 3.987 6.081 46.639", "As -0.020 2.076 46.642", "In -0.020 -0.007 48.167", "In 3.987 4.001 48.169", "Ga 3.987 -0.009 48.159", "Ga -0.020 3.999 48.163", "As 2.065 -0.020 49.687", "As 6.072 3.988 49.688", "As 5.909 -0.020 49.687", "As 1.902 3.988 49.688", "Ga 1.984 1.981 51.097", "Ga 5.991 5.989 51.097", "Ga 1.983 5.989 51.097", "Ga 5.990 1.981 51.097", "As 3.987 1.909 52.508", "As -0.020 5.917 52.508", "As 3.987 6.044 52.506", "As -0.020 2.036 52.506", "In -0.020 -0.032 54.059", "In 3.987 3.975 54.059", "Ga 3.987 -0.034 54.004", "Ga -0.020 3.973 54.003", "As 2.089 -0.046 55.552", "As 6.096 3.962 55.552", "As 5.886 -0.046 55.552", "As 1.878 3.962 55.552", "Ga 1.984 1.956 56.958", "Ga 5.991 5.963 56.957", "Ga 1.983 5.963 56.957", "Ga 5.991 1.956 56.958", "H 3.987 -1.303 29.968"]}, "run_times": ["r²SCAN relaxation in our DFT code, 24 runs (160 to 161 atoms): 259 to 1,609 s each on 16 vCPUs (AMD EPYC, Intel Xeon).", "search of the dopant's sites with the learned potential PET-MAD (160 atoms): 180 s on 16 vCPUs (Intel Xeon).", "r²SCAN relaxation in our DFT code, 9 runs (161 atoms): 375 to 1,408 s each on 32 vCPUs (AMD EPYC).", "r²SCAN single point in our DFT code, 13 runs (160 to 161 atoms): 324 to 752 s each on 32 vCPUs (AMD EPYC).", "r²SCAN single point in our DFT code, 4 runs (161 atoms): 612 to 1,110 s each on 60 vCPUs (AMD EPYC, Intel Xeon).", "HSE06 single point in our DFT code, 2 runs (160 atoms): 216 to 228 s each on 32 vCPUs (AMD EPYC).", "HSE06 single point in our DFT code, 8 runs (161 atoms): 255 to 683 s each on 60 vCPUs (AMD EPYC, Intel Xeon).", "r²SCAN single point in our DFT code, 10 runs (160 to 161 atoms): 93 to 333 s each on 16 vCPUs (AMD EPYC).", "r²SCAN band edges of a bulk crystal in our DFT code, 4 runs (2 to 8 atoms): 2 to 16 s each on 16 vCPUs (AMD EPYC).", "HSE06 band edges of a bulk crystal in our DFT code, 2 runs (2 to 8 atoms): 8 to 35 s each on 16 vCPUs (AMD EPYC)."]}